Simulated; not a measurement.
{"formula": "Cs3I2F", "space_group": "Cmcm", "property": "orbital make-up of the electronic states", "method": {"name": "r²SCAN+rVV10, with Löwdin's projections of the states", "program": "our DFT code", "known_error": "In our tests on 61 crystals, our DFT code and VASP agreed within 0.05 eV on a centre and 1 point on a share nine times in ten, but another choice of orbitals often changes a share by 10 to 60% of itself, and typically moves a centre by 0.1 eV, or by 0.3 for an early metal's d and 0.7 for a metal's p."}, "notes": ["Our DFT code projects the states on free atoms' orbitals, made orthogonal by Löwdin's method, and our own script averages over energy, so counts and shares are approximate.", "A shell's centre is the mean energy of the middle 80% of its filled states, over all its element's atoms, and its marks are the means around their 10% and 90% points. Its count includes its share of the bonds, so a formally empty shell has one too.", "What a shell has below the lowest energy that is counted, as in the 2s bands of N, O and F, is left out, so its count can be short.", "Energies are from the valence-band top, and states are counted down to −12 eV, or −17 for Cs 5p. A shell may have gaps between its marks, so its centre is a mean and needn't be a level. Weight in a distant band can pull a mark far out, and the centre too.", "The shares of the highest filled and the lowest empty state are means over any states that are degenerate with them. Those within 0.3 eV can differ, since a flatter band nearby can outweigh that state.", "The empty d shell of Cs isn't projected on, so the other atoms' shares take in part of that weight.", "These states are calculated without spin–orbit coupling, which would split Cs 5p and I 5p.", "The remaining notes are on the crystal's structure and ground state.", "The gap of a halide in r²SCAN+rVV10 is typically 25 to 35% too narrow, by our tests.", "With spin–orbit coupling a gap in r²SCAN+rVV10 is usually too narrow, so it needn't be nearer the real one than the gap without."], "caution": "Some of these results are doubtful; see the notes after them.", "values": {"filled_shells": {"Cs 5p": {"electrons_per_atom": 6.0, "centre_eV": -7.27, "lower_mark_eV": -7.5, "upper_mark_eV": -7.0}, "I 5p": {"electrons_per_atom": 5.7, "centre_eV": -0.9, "lower_mark_eV": -1.3, "upper_mark_eV": -0.5}, "F 2p": {"electrons_per_atom": 5.9, "centre_eV": -2.04, "lower_mark_eV": -2.7, "upper_mark_eV": -1.9}}, "shares_within_0.3_eV_of_the_valence_band_top_percent": {"I 5p": 98, "the rest": 2}, "shares_within_0.3_eV_of_the_conduction_band_bottom_percent": {"I 5p": 2, "the rest": 98}, "shares_of_the_highest_filled_state_percent": {"I 5p": 98, "the rest": 2}, "shares_of_the_lowest_empty_state_percent": {"the rest": 99}}, "structure": {"cell": {"a": 4.819, "b": 25.782, "c": 8.559}, "sites": [["Cs", "4c", 0, 0.2058, 0.25], ["Cs", "8f", 0, 0.4148, 0.0111], ["I", "4c", 0, 0.007, 0.25], ["I", "4c", 0, 0.8242, 0.25], ["F", "4c", 0, 0.6491, 0.25]], "relaxed_in": "r²SCAN+rVV10", "starting_structure": "a calculated one from the Alexandria database"}, "ground_state": {"method": "r²SCAN+rVV10", "program": "our DFT code", "energy_above_hull_meV_per_atom": 40, "magnetic_order": "none"}, "notes_on_the_results": {"notes": ["The highest energy at which Cs 5p holds most of the states is −6.95 eV, and the next band begins 4.70 eV above that.", "The rest of the states lies in shells that aren't named, such as most elements' outer s, or in no orbital, as between the atoms. At the conduction-band bottom it is so large that the named shells are a poor description. Most metals' empty p shells aren't projected on, so their neighbours' counts and shares take in part of that weight."]}, "run_times": {"this_property": ["Our DFT code, r²SCAN+rVV10 single point with density of states (12 atoms, 108 k-points, 1,008-point k-mesh for the density of states): 67 s on 16 vCPUs (Intel Xeon)."]}}